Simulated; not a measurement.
{"series": "Capture at the levels of Mn_Zr in monoclinic ZrO₂", "what_changes": "the charge", "about": "These values are gathered from the members' own records, and the series may have further members that aren't given here. A pair of members is compared in the methods that have both. The methods disagree on it if two put it in opposite orders, each by more than any stated margin, and it's otherwise too close to tell if one is within that margin. Signs are counted likewise. A percentage is null where the mean size is within the margin. Agreement between methods doesn't show that they're right.", "quantities": [{"quantity": "the level above the valence band, in eV", "methods_and_checks": ["DFT, in supercells of 120 to 224 sites, with the screened hybrid HSE06, r²SCAN with 1/ε∞ of exact exchange (DD-r²SCAN), the middle-range hybrid HISS and plain r²SCAN. Each has its own band edges and its own curves, along the line between the two charges' minima. A small v is a vacancy. HSE06's levels passed their lab check, missing 55 measured ones, mostly in Si, Ge and GaN, by 0.13 eV on average (10% of the gap), while HISS's and r²SCAN's failed it. HSE06's differences within a host missed by 0.14 eV, nearly their own mean size, its only three in oxides were about 0.4 eV too shallow, and no gate oxide or silicon nitride was checked."], "members": [{"member": "(+2/+1)", "note": "Its own record has further notes. It's outside the gap in r²SCAN.", "HSE06": 0.42, "DD-r²SCAN": 0.9, "r²SCAN": -0.19}, {"member": "(+1/0)", "note": "Its own record has further notes.", "HSE06": 0.66, "DD-r²SCAN": 1.08, "HISS": 1.21, "r²SCAN": 0.02}, {"member": "(0/-1)", "HSE06": 1.88, "DD-r²SCAN": 2.17, "HISS": 2.04, "r²SCAN": 1.79}, {"member": "(-1/-2)", "note": "Its own record has further notes.", "HSE06": 2.76, "DD-r²SCAN": 3.03, "HISS": 3.1, "r²SCAN": 2.39}], "agreement": {"margin": 0.03, "all methods": {"on_each_pair's_order": {"agree": 6, "disagree": 0}}, "DD-r²SCAN against HSE06": {"on_each_member's_sign": {"agree": 4, "disagree": 0}, "on_each_pair's_order": {"agree": 6, "disagree": 0}, "mean_difference": 0.365, "mean_absolute_difference_as_percent_of_the_mean_size": 25.5, "mean_absolute_difference_in_changes_between_members_as_percent_of_their_mean_size": 9.2}, "r²SCAN against HSE06": {"on_each_pair's_order": {"agree": 6, "disagree": 0}, "mean_difference": -0.427, "mean_absolute_difference_as_percent_of_the_mean_size": 29.9, "mean_absolute_difference_in_changes_between_members_as_percent_of_their_mean_size": 22.9}, "HISS against HSE06": {"on_each_member's_sign": {"agree": 3, "disagree": 0}, "on_each_pair's_order": {"agree": 3, "disagree": 0}, "mean_difference": 0.35, "mean_absolute_difference_as_percent_of_the_mean_size": 19.8, "mean_absolute_difference_in_changes_between_members_as_percent_of_their_mean_size": 18.6}}}, {"quantity": "the mean of the two charges' relaxation energies, in eV", "methods_and_checks": ["DFT, in supercells of 120 to 224 sites, with the screened hybrid HSE06, r²SCAN with 1/ε∞ of exact exchange (DD-r²SCAN), the middle-range hybrid HISS and plain r²SCAN. Each has its own band edges and its own curves, along the line between the two charges' minima. A small v is a vacancy. These missed their lab check: 20 in HSE06, mostly in GaN, were too large by 0.17 eV on average (53% of their mean), as an offset and not a factor, though changes within a host were good to 28%."], "members": [{"member": "(+2/+1)", "note": "Its own record has further notes. r²SCAN's rests on an extended curve.", "HSE06": 0.96, "DD-r²SCAN": 1.04, "r²SCAN": 0.65}, {"member": "(+1/0)", "note": "Its own record has further notes. HSE06's, DD-r²SCAN's and r²SCAN's rest on an extended curve.", "HSE06": 1.09, "DD-r²SCAN": 1.18, "HISS": 1.32}, {"member": "(0/-1)", "HSE06": 1.31, "DD-r²SCAN": 1.34, "HISS": 1.43, "r²SCAN": 1.17}, {"member": "(-1/-2)", "note": "Its own record has further notes.", "HSE06": 1.53, "DD-r²SCAN": 1.54, "HISS": 1.69, "r²SCAN": 1.29}]}, {"quantity": "the classical barrier to capturing an electron, in eV, where the level is in the gap and the curves give one under 2.5", "methods_and_checks": ["DFT, in supercells of 120 to 224 sites, with the screened hybrid HSE06, r²SCAN with 1/ε∞ of exact exchange (DD-r²SCAN), the middle-range hybrid HISS and plain r²SCAN. Each has its own band edges and its own curves, along the line between the two charges' minima. A small v is a vacancy. These missed their lab check: half of 16 in HSE06 were 0.12 to 2.3 eV where the measured activation energy is under 0.09, so a high one doesn't show that the real capture is slow."], "members": [{"member": "(+2/+1)", "note": "Its own record has further notes. HSE06's is not found, as the level stops moving."}, {"member": "(+1/0)", "note": "Its own record has further notes. HSE06's is over 2.5."}, {"member": "(0/-1)", "note": "HSE06's, DD-r²SCAN's, HISS's and r²SCAN's rest on an extended curve."}, {"member": "(-1/-2)", "note": "Its own record has further notes. DD-r²SCAN's and r²SCAN's rest on an extended curve.", "r²SCAN": 0.04}]}, {"quantity": "the classical barrier to capturing a hole, in eV, where the level is in the gap and the curves give one under 2.5", "methods_and_checks": ["DFT, in supercells of 120 to 224 sites, with the screened hybrid HSE06, r²SCAN with 1/ε∞ of exact exchange (DD-r²SCAN), the middle-range hybrid HISS and plain r²SCAN. Each has its own band edges and its own curves, along the line between the two charges' minima. A small v is a vacancy. These missed their lab check: half of 16 in HSE06 were 0.12 to 2.3 eV where the measured activation energy is under 0.09, so a high one doesn't show that the real capture is slow."], "members": [{"member": "(+2/+1)", "note": "Its own record has further notes.", "HSE06": 0.08, "DD-r²SCAN": 0.0}, {"member": "(+1/0)", "note": "Its own record has further notes. HSE06's, DD-r²SCAN's and r²SCAN's rest on an extended curve.", "HSE06": 0.04, "DD-r²SCAN": 0.0, "HISS": 0.0}, {"member": "(0/-1)", "note": "DD-r²SCAN's rests on an extended curve."}, {"member": "(-1/-2)", "note": "Its own record has further notes. HSE06's is not found, as the level stops moving."}]}]}